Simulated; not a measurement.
{"formula": "YPb2", "space_group": "Cmcm", "property": "Bader charges", "method": {"name": "r²SCAN, with Bader's analysis of the density", "program": "our DFT code", "known_error": "In our tests on over 100 crystals, our DFT code's and VASP's mean charges of an element differed by 0.01 e in the median, and by about 0.3 e at most, in perchlorates, where our DFT code's match a calculation with all the electrons."}, "notes": ["Sites are numbered by element in the order of the structure's list, and are given only where an element's atoms differ by 0.05 e or more.", "A Bader charge is not an oxidation state: in a salt it's usually smaller, and in an alloy it also counts how the atoms share the space.", "Our own script averages the atoms' charges, and gives any maximum of the density on a bond between two like atoms of a non-metal or metalloid to those atoms.", "Electrons between the atoms, as in an electride, count as an atom's unless the density has a maximum there.", "The values leave out spin–orbit coupling."], "caution": "The crystal's structure or ground state is in some doubt; see the notes after the results.", "values": {"mean_charges_e": {"Y": 1.54, "Pb": -0.77}, "charges_of_unlike_sites_e": {"Pb1": -1.02, "Pb2": -0.52}, "mean_basin_volumes_Å3": {"Y": 18.3, "Pb": 33.7}}, "structure": {"cell": {"a": 4.515, "b": 16.888, "c": 4.49}, "sites": [["Y", "4c", 0, 0.0971, 0.25], ["Pb", "4c", 0, 0.4343, 0.25], ["Pb", "4c", 0, 0.7484, 0.25]], "relaxed_in": "r²SCAN", "starting_structure": "a measured one from the Crystallography Open Database"}, "ground_state": {"method": "r²SCAN", "program": "our DFT code", "energy_above_hull_meV_per_atom": 0, "magnetic_order": "none"}, "notes_on_the_results": {"notes": ["The remaining notes are on the crystal's structure and ground state.", "Learned potentials relaxed some other structures of this formula and put them higher, and DFT didn't calculate them, so one may still be lower.", "Spin–orbit coupling takes the ground state's density of states at the Fermi level from 0.45 to 0.55 per eV per atom."]}, "run_times": {"this_property": ["Our DFT code, r²SCAN single point with Bader charges (6 atoms, 512 k-points): 16 s on 4 vCPUs (AMD EPYC)."]}}